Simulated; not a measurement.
{"material": "AlN with La on 25% of the cation sites, with the dopants in quasi-random arrangement 2, stress-free", "series": ["AlN with 12 La on cation sites, in a cell of 48 formula units, stress-free: the dopants' arrangement changes", "AlN with 12 X on cation sites, in a cell of 48 formula units, with the dopants in quasi-random arrangement 2, stress-free: the element X changes", "AlN with n La on cation sites, in a cell of 48 formula units, with the dopants in quasi-random arrangement 2, stress-free: the number n changes"], "method": "Plane-wave PAW DFT in our DFT code, with static nuclei, in a neutral periodic cell of 48 formula units, Al36La12N48. Structures were searched with the learned potential PET-MAD, which also proposed the steps, and relaxed on r²SCAN+rVV10's forces at the k-point (¼, ¼, ¼). Values in r²SCAN, PBEsol and LDA are each relaxed again in that functional, on its own lattice, and HSE06's are single points on the r²SCAN+rVV10 structures. Energies, gaps and charges are taken on four k-points that include Γ, after a search for lower electronic states, which also tries spin in the main method, and in the others if the gap is narrow. A gap is between the last filled and the first empty level there, a defect's included. The smooth cutoff is centred at 570 eV, or 510 eV in HSE06. The cell's size and c/a are free, and it keeps its hexagonal or cubic shape. The cations are in one fixed quasi-random arrangement. Coordinations are Hoppe's effective ones, with their weighted bond lengths. The layered structure is the wurtzite's own cell, relaxed with each column's mean buckling held at zero, so it needn't be a minimum. Rock salt and zinc blende have a quasi-random arrangement of their own. Two cells' levels are lined up by the mean electrostatic potential at their N atoms. There is no vibrational, surface or interface energy.", "known_errors": ["The checks against measurements give mean differences, for r²SCAN+rVV10 unless another method is named. Our marks were set beforehand. A value's is in brackets, and changes between compositions or stresses have to be within 50% of their size, with 80% going the right way.", "The lattice constant a, against AlScN and GaScN films: 0.8% off on 13 values (mark 1%); the changes are 31% off; 9 of 9 go the right way. This met our marks.", "The ratio c/a, against AlScN, AlBN, GaScN and ZnMgO films: 0.9% off on 20 values (mark 1.5%); the changes are 33% off; 12 of 12 go the right way. This met our marks.", "The HSE06 gap, against AlScN, AlBN, AlYN and ZnMgO films: 12% off on 13 values (mark 10%); the changes are 39% off; 7 of 8 go the right way. This missed our marks.", "The dopant's share past which rock salt is lower than wurtzite, against where it first appears in films: 33% off on 4 values (mark 25%). This missed our marks. It's 49% against 35 to 40% in AlScN, 37% against 58% in ZnMgO, and 19% against 30% in AlCrN.", "Other dopants weren't checked, nor the effects of vacancies or strain.", "VASP's r²SCAN+rVV10 differs by 1% on 7 energies (of 339 meV per formula unit on average).", "In undoped crystals, on 33 energies (of 350 meV per formula unit on average), the differences from the RPA are 3% for r²SCAN+rVV10, 5% for r²SCAN, 9% for PBEsol, 6% for LDA and 4% for HSE06.", "A doped cell's stress-free phases are searched twice, the second time harder. So a lower form may remain.", "Another quasi-random arrangement of the dopants changed 36 energies between phases by 5% on average, and 27 meV per formula unit at most."], "energy_over_the_wurtzite_phase_meV_per_formula_unit": {"zinc blende": {"r²SCAN+rVV10": 70.0, "r²SCAN": 73.5, "PBEsol": 67.5, "LDA": 65.5, "HSE06": 81.2, "methods_agree_on_the_sign": "yes"}}, "lowest_of_these": {"r²SCAN+rVV10": "wurtzite", "r²SCAN": "wurtzite", "PBEsol": "wurtzite", "LDA": "wurtzite", "HSE06": "wurtzite"}, "changes": {"from": "AlN with La on 25% of the cation sites, stress-free", "the wurtzite phase's own energy, in meV per formula unit": {"r²SCAN+rVV10": 26.6, "r²SCAN": 23.1, "PBEsol": 24.3, "LDA": 27.8, "HSE06": 20.2, "methods_agree_on_the_sign": "yes"}, "the zinc blende phase's energy over the wurtzite phase's, in meV per formula unit": {"r²SCAN+rVV10": -31.2, "r²SCAN": -27.4, "PBEsol": -29.4, "LDA": -32.9, "HSE06": -26.0, "methods_agree_on_the_sign": "yes"}, "the wurtzite phase's gap, in eV": {"r²SCAN+rVV10": -0.06, "r²SCAN": -0.06, "PBEsol": -0.09, "LDA": -0.07, "HSE06": -0.07, "methods_agree_on_the_sign": "yes"}, "the wurtzite phase's last filled and first empty levels, in eV": {"HSE06": [-0.09, -0.16]}}, "phases": {"wurtzite": {"search": "PET-MAD relaxed 51 starts, of which 51 kept this phase, and r²SCAN+rVV10 refined 5.", "r²SCAN+rVV10": {"a_A": 3.351, "c_A": 5.239, "c_over_a": 1.563, "mean_u": 0.3862, "least_and_most_buckling_of_a_column_A": [0.14, 0.78], "volume_per_cation_site_A3": 25.47, "by_element": {"Al": {"coordination": 3.8, "bond_A": 1.916, "bader_charge_e": 2.47}, "La": {"coordination": 4.2, "bond_A": 2.373, "bader_charge_e": 1.82}, "N": {"coordination": 3.1, "bond_A": 1.93, "bader_charge_e": -2.31}}}, "r²SCAN": {"a_A": 3.36, "c_A": 5.247}, "PBEsol": {"a_A": 3.347, "c_A": 5.236}, "LDA": {"a_A": 3.319, "c_A": 5.197}, "gap_eV": {"r²SCAN+rVV10": 2.26, "r²SCAN": 2.3, "PBEsol": 1.79, "LDA": 1.84, "HSE06": 3.03}}, "layered hexagonal (held flat)": {"not_found": "In r²SCAN+rVV10 it distorted past our own limit of 0.40 Å rms. It ended 0.52 Å rms from that lattice's sites. That end lies at +247.7 meV per formula unit from the wurtzite phase."}, "rock salt": {"search": "PET-MAD relaxed 27 starts, of which 0 kept this phase, and r²SCAN+rVV10 refined 2.", "not_found": "In r²SCAN+rVV10 it distorted past our own limit of 0.40 Å rms. It ended 0.63 Å rms from that lattice's sites. That end lies at +389.8 meV per formula unit from the wurtzite phase."}, "zinc blende": {"search": "PET-MAD relaxed 51 starts, of which 51 kept this phase, and r²SCAN+rVV10 refined 2.", "r²SCAN+rVV10": {"a_A": 4.649, "volume_per_cation_site_A3": 25.13, "by_element": {"Al": {"coordination": 3.9, "bond_A": 1.922, "bader_charge_e": 2.47}, "La": {"coordination": 4.0, "bond_A": 2.354, "bader_charge_e": 1.78}, "N": {"coordination": 3.2, "bond_A": 1.941, "bader_charge_e": -2.3}}}, "r²SCAN": {"a_A": 4.659}, "PBEsol": {"a_A": 4.649}, "LDA": {"a_A": 4.612}, "gap_eV": {"r²SCAN+rVV10": 2.28, "r²SCAN": 2.31, "PBEsol": 1.8, "LDA": 1.87, "HSE06": 3.03}, "last_filled_and_first_empty_levels'_shifts_from_the_wurtzite_phase_eV": {"HSE06": [0.14, 0.14]}}}, "r²SCAN+rVV10_structure_of_the_wurtzite_phase": {"cell_A": [[10.053, 0.0, 0.0], [0.0, 11.608, 0.0], [0.0, 0.0, 10.478]], "fractional_positions": {"Al": "0.9972 0.0033 0.9932; 0.1473 0.2539 0.9955; 0.0171 0.1686 0.2456; 0.1570 0.4225 0.2696; 0.9934 0.9962 0.5056; 0.1537 0.2613 0.5018; 0.0113 0.1662 0.7459; 0.1409 0.4127 0.7356; 0.1534 0.7634 0.9931; 0.0182 0.6617 0.2615; 0.1631 0.9215 0.2566; 0.9894 0.5021 0.4926; 0.1520 0.7503 0.5014; 0.0133 0.6770 0.7428; 0.1512 0.9216 0.7543; 0.3292 0.1822 0.2616; 0.4616 0.2809 0.5170; 0.3060 0.1867 0.7580; 0.4878 0.4264 0.7314; 0.2995 0.6788 0.2611; 0.4935 0.9337 0.2688; 0.3034 0.5093 0.5165; 0.3138 0.6734 0.7447; 0.6757 0.9945 0.0112; 0.8428 0.2305 0.0011; 0.6643 0.1597 0.2676; 0.8477 0.3924 0.2581; 0.6866 0.9986 0.5023; 0.8540 0.2412 0.4915; 0.8425 0.3996 0.7399; 0.6811 0.4871 0.9872; 0.8571 0.7479 0.9951; 0.7551 0.6146 0.2601; 0.6838 0.4736 0.5035; 0.8582 0.7503 0.5039; 0.8512 0.9165 0.7440", "La": "0.9622 0.5059 0.0081; 0.3171 0.0090 0.0070; 0.5227 0.2593 0.9952; 0.4923 0.4356 0.2599; 0.3151 0.0178 0.4983; 0.3010 0.5024 0.9759; 0.5142 0.7305 0.0229; 0.5125 0.7307 0.4633; 0.4968 0.9118 0.7415; 0.6765 0.1803 0.7297; 0.8473 0.9129 0.2396; 0.6890 0.6435 0.7391", "N": "0.0390 0.0200 0.1714; 0.1679 0.2651 0.1895; 0.0127 0.1586 0.4328; 0.1530 0.4200 0.4553; 0.0023 0.0062 0.6892; 0.1567 0.2543 0.6815; 0.0017 0.1599 0.9344; 0.1221 0.3935 0.9115; 0.9956 0.4962 0.2372; 0.1539 0.7619 0.1867; 0.0032 0.6651 0.4431; 0.1290 0.9020 0.4322; 0.9850 0.5089 0.6861; 0.1666 0.7623 0.6821; 0.0111 0.6862 0.9220; 0.1324 0.9120 0.9303; 0.3253 0.0135 0.2464; 0.5030 0.2370 0.2202; 0.3202 0.2146 0.4361; 0.4875 0.4390 0.4811; 0.2980 0.0242 0.7329; 0.4564 0.2668 0.6928; 0.3105 0.2023 0.9362; 0.5179 0.4585 0.9127; 0.2906 0.5227 0.2057; 0.4573 0.7699 0.2378; 0.2917 0.6574 0.4416; 0.5249 0.9364 0.4494; 0.3048 0.5051 0.7016; 0.4811 0.7173 0.6931; 0.3061 0.6984 0.9239; 0.5251 0.9181 0.9601; 0.6446 0.0086 0.1947; 0.8466 0.2390 0.1916; 0.6920 0.1606 0.4510; 0.8367 0.3979 0.4374; 0.7003 0.9864 0.6805; 0.8786 0.2554 0.6693; 0.7004 0.1404 0.9532; 0.7996 0.3742 0.9191; 0.7102 0.4813 0.1721; 0.8626 0.7156 0.1782; 0.7229 0.6286 0.4356; 0.8385 0.9101 0.4590; 0.6737 0.4470 0.6759; 0.8698 0.7641 0.6818; 0.7286 0.6387 0.9549; 0.8372 0.9101 0.9589"}}, "run_times": ["one phase's search with PET-MAD, and its r²SCAN+rVV10 relaxations in our DFT code, 6 runs (96 atoms): 158 to 1,014 s each on 8 vCPUs (AMD EPYC, Intel Xeon).", "one route's r²SCAN+rVV10 relaxations and elastic bands in our DFT code, with starts and steps from PET-MAD (96 atoms): 2,981 s on 8 vCPUs (Intel Xeon).", "r²SCAN+rVV10 single points in our DFT code, with a search for lower electronic states and Bader charges (96 atoms): 601 s on 8 vCPUs (Intel Xeon).", "the phases, bands and saddle relaxed again in r²SCAN, in our DFT code, with steps from PET-MAD (96 atoms): 1,033 s on 8 vCPUs (Intel Xeon).", "r²SCAN single points in our DFT code, with a search for lower electronic states (96 atoms): 86 s on 8 vCPUs (AMD EPYC).", "the phases, bands and saddle relaxed again in PBEsol, in our DFT code, with steps from PET-MAD (96 atoms): 2,771 s on 8 vCPUs (Intel Xeon).", "PBEsol single points in our DFT code, with a search for lower electronic states (96 atoms): 81 s on 8 vCPUs (Intel Xeon).", "the phases, bands and saddle relaxed again in LDA, in our DFT code, with steps from PET-MAD (96 atoms): 1,114 s on 8 vCPUs (Intel Xeon).", "LDA single points in our DFT code, with a search for lower electronic states (96 atoms): 40 s on 8 vCPUs (AMD EPYC).", "HSE06 single points in our DFT code, with a search for lower electronic states (96 atoms): 776 s on 16 vCPUs (Intel Xeon)."]}